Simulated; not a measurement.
{"formula": "BaTeO4", "space_group": "P2_1/c", "property": "lattice thermal conductivity", "of": {"temperature_K": 600}, "method": {"name": "the phonons' Boltzmann equation with three-phonon, four-phonon and isotope scattering, and wave-like tunnelling between branches, on forces from r²SCAN", "program": "The DFT code, phono3py 4.13 and FourPhonon 1.3, with our own scripts for the force constants", "known_error": "In our test of r²SCAN near 300 K on 44 crystals that are bonded in three dimensions, it lay typically 13% above single crystals' measured values and 50% above polycrystals', and one in ten was off by a factor of 2."}, "notes": ["The conductivity is a mean over directions, for the perfect lattice as it is at 0 K, whether or not that survives to this temperature.", "The force constants were fitted to the forces in 70 randomly displaced supercells, with Born charges found by perturbation theory with r²SCAN.", "The strongest bonds set the cubic forces' share, which says little of a loosely held atom.", "The carriers' medians are weighted by the heat that each mode carries, and that of the free path needn't be the product of the other two. These medians follow whichever modes still carry the heat, so more scattering can raise them.", "Branches are counted from the lowest at each wavevector.", "The phonons' mesh has 243 wavevectors, and a listed mode's share of the heat is that of all its equivalent wavevectors together. The modes nearest Γ also stand for the longer waves that the mesh misses, so their shares, and those of the lowest frequencies, depend on the mesh. The four-phonon rates are sampled at random, so the lifetime and share of a mode that is scattered mostly that way can be far off.", "Tunnelling between branches is in the conductivity, and is left out of the shares of the heat and of the medians.", "The grains' walls are taken to scatter every phonon. The values by axis within one grain have the bulk crystal's tunnelling.", "Wavevectors q are in the reciprocal axes of the conventional cell.", "The values leave out spin–orbit coupling.", "The remaining notes are on the crystal's structure and ground state.", "The gap in r²SCAN is typically 20 to 30% too narrow, by our tests."], "structure": {"cell": {"a": 5.957, "b": 5.045, "c": 14.485, "beta": 110.81}, "sites": [["Ba", "4e", 0.1523, 0.1885, 0.1619], ["Te", "4e", 0.4163, 0.2492, 0.4329], ["O", "4e", 0.1089, 0.1438, 0.3529], ["O", "4e", 0.286, 0.5687, 0.4744], ["O", "4e", 0.3912, 0.0746, 0.5537], ["O", "4e", 0.4911, 0.1303, 0.827]], "relaxed_in": "r²SCAN", "starting_structure": "a measured one from the Crystallography Open Database"}, "values": {"conductivity_W_per_m_K": 1.2, "conductivity_by_axis_W_per_m_K": {"a": 1.0, "b": 1.5, "c": 0.84}, "principal_conductivities_W_per_m_K": [0.79, 1.2, 1.5], "isotopically_pure_conductivity_W_per_m_K": 1.2, "conductivity_in_100_nm_grains_W_per_m_K": 1.0, "conductivity_by_axis_within_one_100_nm_grain_W_per_m_K": {"a": 0.9, "b": 1.4, "c": 0.75}, "frequency_below_which_heat_is_carried_in_100_nm_grains_cm-1": {"50%": 54, "90%": 366}, "percent_of_heat_by_the_lowest_three_branches_in_100_nm_grains": 46, "lattice_thermal_diffusivity_mm2_per_s": 0.52, "isochoric_heat_capacity_MJ_per_m3_K": 2.26, "heat_carriers": {"median_free_path_nm": 6.8, "median_speed_km_per_s": 1.9, "median_lifetime_ps": 3.7, "percent_of_heat_capacity_that_carries_half_the_heat": 1.3}, "frequency_below_which_heat_is_carried_cm-1": {"50%": 48, "90%": 353}, "percent_of_heat_by_frequency_cm-1": {"0 to 100": 77, "100 to 200": 7, "200 to 300": 2, "300 to 400": 6, "400 to 500": 1, "500 to 600": 3, "over 600": 3}, "percent_of_heat_by_branch": {"1": 20, "2": 19, "3": 13, "4": 4, "5": 8, "6": 3, "7 to 72": 33}, "modes_that_carry_the_most_heat": [{"branch": 3, "at": "q = (1/9, 0, 0)", "equivalent_wavevectors": 2, "frequency_cm-1": 31, "speed_km_per_s": 4.7, "lifetime_ps": 15, "percent_of_heat": 4.7}, {"branch": 5, "at": "q = (0, 0, 1/3)", "equivalent_wavevectors": 2, "frequency_cm-1": 40, "speed_km_per_s": 3.9, "lifetime_ps": 8.6, "percent_of_heat": 2.5}, {"branch": 2, "at": "q = (1/9, 1/9, 0)", "equivalent_wavevectors": 4, "frequency_cm-1": 25, "speed_km_per_s": 2.3, "lifetime_ps": 16, "percent_of_heat": 2.5}, {"branch": 1, "at": "q = (0, 1/9, 0)", "equivalent_wavevectors": 2, "frequency_cm-1": 15, "speed_km_per_s": 2.1, "lifetime_ps": 29, "percent_of_heat": 2.3}, {"branch": 2, "at": "q = (1/9, 0, −1/3)", "equivalent_wavevectors": 2, "frequency_cm-1": 18, "speed_km_per_s": 2.3, "lifetime_ps": 22, "percent_of_heat": 2.2}, {"branch": 1, "at": "q = (1/9, 0, 0)", "equivalent_wavevectors": 2, "frequency_cm-1": 14, "speed_km_per_s": 2.3, "lifetime_ps": 26, "percent_of_heat": 2.1}, {"branch": 1, "at": "q = (1/9, 1/9, 0)", "equivalent_wavevectors": 4, "frequency_cm-1": 21, "speed_km_per_s": 2.1, "lifetime_ps": 15, "percent_of_heat": 1.8}, {"branch": 2, "at": "q = (1/9, 1/9, −1/3)", "equivalent_wavevectors": 4, "frequency_cm-1": 26, "speed_km_per_s": 2.2, "lifetime_ps": 10, "percent_of_heat": 1.5}], "heat_capacity_weighted_anharmonic_linewidth_percent_of_frequency": 3.9, "cubic_forces_at_classical_thermal_displacements_percent_of_harmonic": 20, "four_phonon_percent_of_heat_carrying_phonons_scattering": 16, "tunnelling_percent_of_conductivity": 23}, "ground_state": {"method": "r²SCAN", "program": "dft", "energy_above_hull_meV_per_atom": 0, "magnetic_order": "none"}, "notes_on_the_results": {"notes": ["The direction of the lowest principal value lies 21° from c.", "The conductivity would be 17% higher without four-phonon scattering, and 1% lower in the relaxation-time approximation.", "Our own correction for the longest sound waves, which phono3py's mesh samples poorly, gives 10% of the conductivity.", "Tunnelling isn't calculated again for the mean values without four-phonon scattering, with one isotope of each element and in grains, but is held at 0.27 W/(m K).", "By the fitted force constants, the lowest optical mode at Γ is 43 cm⁻¹, moving the atoms mostly along b, with 52% of its kinetic energy on Ba, 29% on Te and 19% on O; and the lowest mode of the waves that double the cell, at q = (0, 0, 1/2), is 21 cm⁻¹, with 47% of its kinetic energy on Ba, 33% on Te and 20% on O. Under 40 cm⁻¹ the fit can be off by tens of cm⁻¹, and can hide a weak instability.", "A separate calculation of its harmonic spectrum, by frozen waves, found no imaginary mode at its own wavevectors."]}, "run_times": {"this_property": ["Drawing of randomly displaced supercells: 2 s on 4 vCPUs (Intel Xeon).", "r²SCAN single point, 64 runs: from 8 s (72 atoms, 3 k-points) to 38 s (120 atoms, 6 k-points) on 16 vCPUs (AMD EPYC), summing to 16 min.", "r²SCAN single point, 10 runs: from 18 s to 22 s (both of those: 72 atoms, 2 k-points) on 4 vCPUs (AMD EPYC), summing to 3.4 min.", "r²SCAN DFPT permittivity and Born charges with their ground state (24 atoms, 24 k-points, further k-points of its own for the field's response): 28 s on 16 vCPUs (AMD EPYC).", "phono3py and FourPhonon, phonon Boltzmann transport with three-phonon scattering and randomly sampled four-phonon processes, after a fit of force constants to given forces (24 atoms, 243 three-phonon q-points): 5.9 min on 16 vCPUs (Intel Xeon).", "Together these used 6.1 vCPU-hours."]}}